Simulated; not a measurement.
{"formula": "TbPd2Ge2", "space_group": "I4/mmm", "property": "Raman spectrum", "method": {"name": "harmonic modes at Γ, from force constants by perturbation theory in r²SCAN", "program": "Our DFT code, with our own scripts for the modes and their symmetries", "known_error": "In our tests on 8 metals, half of 23 measured Raman lines were met within 2.1%, but three were 13 to 15% off."}, "notes": ["Only a few kinds of bond are examined in naming a mode's motion, so it may also stretch others.", "The lines' areas aren't calculated.", "The k-points can move a metal's low modes far: in our tests a denser mesh raised one by half in one metal, and made a large imaginary one real in another.", "Our tests of these vibrations against measurement had no crystal with a partly filled 4f shell in the core.", "The remaining notes are on the crystal's structure and ground state.", "Tb is calculated as trivalent, with its 4f electrons held in the core, so their moment and levels are left out. Its PAW file is pslibrary's, regenerated with an added f projector that was set by agreement with VASP."], "caution": "Some of these results are doubtful; see the notes after them.", "structure": {"cell": {"a": 4.235, "c": 10.141}, "sites": [["Tb", "2a", 0, 0, 0], ["Pd", "4d", 0, 0.5, 0.25], ["Ge", "4e", 0, 0, 0.3807]], "relaxed_in": "r²SCAN", "starting_structure": "a calculated one from the Materials Project"}, "values": {"lines_allowed_by_symmetry": 4, "strongest_line_cm-1": null, "strongest_line_percent_of_area": null, "strongest_line_efficiency_1e-9_per_cm_per_sr": null, "total_efficiency_1e-9_per_cm_per_sr": null, "lines": [{"frequency_cm-1": 79, "symmetry": "Eg", "kinetic_energy_and_motion": "Pd 60%, Ge 40%"}, {"frequency_cm-1": 100, "symmetry": "B1g", "kinetic_energy_and_motion": "Pd 100%"}, {"frequency_cm-1": 211, "symmetry": "Eg", "kinetic_energy_and_motion": "Ge 60%, Pd 40%; stretches Pd–Ge"}, {"frequency_cm-1": 265, "symmetry": "A1g", "kinetic_energy_and_motion": "Ge 100%; stretches Ge–Ge and Pd–Ge"}], "optical_modes_by_where_symmetry_allows_them": {"Raman": "A1g + B1g + 2Eg", "infrared": "2A2u + 2Eu"}}, "ground_state": {"method": "r²SCAN", "program": "our DFT code", "energy_above_hull_meV_per_atom": 0, "magnetic_order_without_4f_moments": "none"}, "notes_on_the_results": {"notes": ["In r²SCAN the crystal has no gap, so any laser would be in resonance.", "A separate calculation of its harmonic spectrum, by frozen waves, found no imaginary mode at its own wavevectors.", "The remaining notes are on the crystal's structure and ground state.", "Learned potentials relaxed some other structures of this formula and put them higher, and DFT didn't calculate them, so one may still be lower."]}, "run_times": {"this_property": ["Our DFT code, r²SCAN DFPT Γ-point phonons with their ground state (5 atoms, 972 k-points): 2.1 min on 16 vCPUs (Intel Xeon)."]}}